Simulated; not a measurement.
{"formula": "Ho4Po3S4", "space_group": "C2/m", "property": "Bader charges", "method": {"name": "r²SCAN+rVV10, with Bader's analysis of the density", "program": "our DFT code", "known_error": "In our tests on ten compounds of lanthanides with 4f in the core, our DFT code's charge on the lanthanide was 0.03 to 0.08 e higher than VASP's, and no other element's differed by more."}, "notes": ["Sites are numbered by element in the order of the structure's list, and are given only where an element's atoms differ by 0.05 e or more.", "A Bader charge is not an oxidation state: in a salt it's usually smaller, and in an alloy it also counts how the atoms share the space.", "Our own script averages the atoms' charges, and gives any maximum of the density on a bond between two like atoms of a non-metal or metalloid to those atoms.", "The values leave out spin–orbit coupling.", "The remaining notes are on the crystal's structure and ground state.", "Nearly all the compounds of Po from which the hull is built are copies of like elements' compounds, so a missing competing phase is likelier than usual.", "Ho is calculated as trivalent, with its 4f electrons held in the core, so their moment and levels are left out. Its PAW file is pslibrary's, regenerated with an added f projector that was set by agreement with VASP.", "Without spin–orbit coupling, the gap in r²SCAN+rVV10 of a compound of Pb, Bi or Po can be far wider than the real one, as it is in PbTe and Bi₂Te₃.", "With spin–orbit coupling a gap in r²SCAN+rVV10 is usually too narrow, so it needn't be nearer the real one than the gap without.", "The ground state's values with spin–orbit coupling are our DFT code's without it, plus the changes that VASP finds in r²SCAN, since our DFT code can't add it with our PAW files that hold 4f electrons in the core."], "caution": "The crystal's structure or ground state is in some doubt; see the notes after the results.", "values": {"mean_charges_e": {"Ho": 1.89, "Po": -0.77, "S": -1.31}, "charges_of_unlike_sites_e": {"Po1": -1.09, "Po2": -0.6}, "mean_basin_volumes_Å3": {"Ho": 16.1, "Po": 42.8, "S": 27.7}}, "structure": {"cell": {"a": 6.687, "b": 13.949, "c": 6.669, "beta": 102.42}, "sites": [["Ho", "8j", 0.236, 0.3374, 0.7425], ["Po", "2a", 0, 0, 0], ["Po", "4i", 0.3574, 0, 0.646], ["S", "4g", 0, 0.2794, 0], ["S", "4h", 0, 0.2124, 0.5]], "relaxed_in": "r²SCAN+rVV10", "starting_structure": "a guess, made by putting other elements into another crystal's structure, with its cell estimated from like compounds, by learned potentials and a fit to DFT's volumes"}, "ground_state": {"method": "r²SCAN+rVV10", "program": "our DFT code", "energy_above_hull_meV_per_atom": 0, "magnetic_order_without_4f_moments": "none"}, "notes_on_the_results": {"notes": ["The remaining notes are on the crystal's structure and ground state.", "The ground state's band edges weren't searched for again with spin–orbit coupling, so its gap with that may be too wide."]}, "run_times": {"this_property": ["Our DFT code, r²SCAN+rVV10 single point with Bader charges (11 atoms, 135 k-points): 9 s on 16 vCPUs (AMD EPYC)."]}}